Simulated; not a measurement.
{"formula": "ScPt2In", "space_group": "Cmcm", "property": "relaxed structure and formation energy", "method": {"name": "r²SCAN", "program": "our DFT code", "known_error": "On alloys and other crystals with few anions or none in our tests, it missed measured formation enthalpies by 0.05 eV per atom and volumes by 1.5% on average. Its competing phases and elements may have used any of our builds. Put on one zero, their energies agreed within 0.13 meV per atom in nine of ten, but about one magnetic run in fifty ended in another state."}, "notes": ["A learned potential took the relaxation's first steps, and DFT finished it. No distortion of lower symmetry was looked for, except any that an order of spins or orbitals brings, so the crystal may be unstable against one.", "The values with spin–orbit coupling rest on a further run, with no atom moved. All the others leave it out. In our tests on six compounds, our DFT code and VASP differed by 0.01 eV per atom on average in the coupling's effect on the formation energy.", "The hull is built from a list of measured and predicted phases of these elements, in the same method. Most of those were relaxed by a learned potential and then loosely by DFT, which in a few left the potential's cell as it was.", "In our tests the cohesive energies of 22 transition metals missed by 0.4 eV per atom on average, and a compound carries its elements' errors in proportion.", "The states at the Fermi level are averaged over about 0.1 eV.", "The formation energy is relative to hcp Sc (ferromagnetic in r²SCAN, unlike the real metal; the moments lower that metal by about 40 meV per Sc atom), fcc Pt and tetragonal In."], "caution": "Some of these results are doubtful; see the notes after them.", "structure": {"cell": {"a": 3.358, "b": 12.62, "c": 7.02}, "sites": [["Sc", "4c", 0, 0.0255, 0.25], ["Pt", "8f", 0, 0.3909, 0.0455], ["In", "4c", 0, 0.7528, 0.25]], "relaxed_in": "r²SCAN", "before_relaxation": {"source": "a calculated one from the Alexandria database", "space_group": "Cmcm", "cell": {"a": 3.372, "b": 12.969, "c": 6.963}, "sites": [["Sc", "4c", 0, 0.025, 0.25], ["Pt", "8f", 0, 0.3923, 0.0419], ["In", "4c", 0, 0.7537, 0.25]]}}, "values": {"formation_energy_eV_per_atom": -0.989, "energy_above_hull_meV_per_atom": 33, "cohesive_energy_eV_per_atom": 5.44, "band_gap_eV": 0.0, "states_at_fermi_level_per_eV_per_atom": 0.43, "unenhanced_sommerfeld_coefficient_mJ_per_K2_per_mol_of_atoms": 1.02, "density_g_per_cm3": 12.28, "volume_Å3_per_atom": 18.59, "magnetic_order": "none", "formation_energy_with_spin_orbit_eV_per_atom": -0.953, "band_gap_with_spin_orbit_eV": 0.0, "states_at_fermi_level_with_spin_orbit_per_eV_per_atom": 0.48, "dimensions_of_bonding": 3, "is_polar": false, "nearest_neighbours_Å": {"Pt–In": 2.76, "Sc–Pt": 2.79}, "neighbours": {"Sc": "8 Pt (4 at 2.79 and 4 at 2.87 Å), 3 In (2 at 3.32 and 1 at 3.44 Å) and 4 Sc (2 at 3.36 and 2 at 3.57 Å)", "Pt": "3 In (1 at 2.76 and 2 at 2.81 Å), 4 Sc (2 at 2.79 and 2 at 2.87 Å) and 2 Pt at 2.83 and 2.87 Å", "In": "6 Pt (2 at 2.76 and 4 at 2.81 Å), 2 Sc at 3.32 Å and 2 In at 3.36 Å"}, "lowest_mixture_of_other_formulas": [{"formula": "Sc2Pt3In", "space_group": "P-3m1", "share_of_atoms": 0.5, "formation_energy_eV_per_atom": -1.127, "structure_is_from": "our own calculations"}, {"formula": "PtIn2", "space_group": "Fm-3m", "share_of_atoms": 0.25, "formation_energy_eV_per_atom": -0.608, "structure_is_from": "the Materials Project"}, {"formula": "ScPt2", "space_group": "I4_1/amd", "share_of_atoms": 0.25, "formation_energy_eV_per_atom": -1.218, "structure_is_from": "Alexandria"}], "energy_above_that_mixture_meV_per_atom": 31}, "notes_on_the_results": {"notes": ["The crystal lies 33 meV per atom above another structure of this formula, one from our own calculations in space group Pmma. That structure has a formation energy of −1.022 eV per atom and 17.3 Å³ per atom, and is listed with 16 atoms in its primitive cell. On its own mesh of k-points, that structure's gap is zero in r²SCAN.", "Another structure of this formula, one from the Materials Project in space group Fm-3m, lies 22 meV per atom below the crystal.", "No lower state came from starting with parallel or opposed spins."]}, "run_times": {"relaxation_and_ground_state": ["The learned potential PET-MAD, first guess at the structure, which DFT may not use (8 atoms): 12 s on 4 vCPUs (AMD EPYC).", "Our DFT code, r²SCAN single point, 8 runs (8 atoms): from 13 s (270 k-points, light settings) to 37 s (270 k-points, spin-polarised, light settings) on 4 vCPUs (Intel Xeon), summing to 3.1 min.", "Our DFT code, r²SCAN single point, 4 runs (16 atoms, 144 k-points, spin-polarised, light settings): 18 to 24 s each on 16 vCPUs (Intel Xeon), summing to 82 s.", "Our DFT code, r²SCAN relaxation, 2 runs (8 atoms): 11 s (270 k-points, 6 steps) and 13 s (600 k-points, 4 steps) on 16 vCPUs (Intel Xeon).", "Our DFT code, r²SCAN single point with band energies (8 atoms, 288 k-points, bands at 261 k-points): 10 s on 16 vCPUs (Intel Xeon).", "Our DFT code, r²SCAN single point with density of states (8 atoms, 144 k-points, 1,152-point k-mesh for the density of states): 12 s on 16 vCPUs (Intel Xeon).", "Our DFT code, r²SCAN+SOC single point with density of states (8 atoms, 144 k-points, 1,152-point k-mesh for the density of states): 27 s on 16 vCPUs (Intel Xeon).", "Together these used 54 vCPU-minutes."]}}